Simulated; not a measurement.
{"step": "Ti(CH3)2Cp2* → Ti(CH3)Cp2* + CH3*", "abbreviations": {"Cp": "cyclopentadienyl, C5H5"}, "face": "C49-TiSi₂(021)", "about": "Part of a network of reactions for the thermal atomic layer deposition of TiSi2 on itself. The slab was cut from the crystal at rev-vdW-DF2's lattice (a = 3.537, b = 13.585, c = 3.572 Å), and is 8.6 Å thick, with its lowest 56% of atoms held and Si outermost. In rev-vdW-DF2 it had the lowest surface energy, by only 0.1%, of 34 endings of 9 low-index faces that aren't polar, each in its smallest cell, at chemical potentials midway between those of the film's equilibria with its two neighbouring solids. In rev-vdW-DF2's tests of this slab with Cl, CO and an adatom, a finer k-mesh than the energies' moved an energy of adsorption by up to 0.010 eV (0.7%), a wider cell (where the site was the same) by 0.01 eV (0.8%), and more held layers by 0.04 eV (3.3%), where the percentages are of those energies' mean size. By rev-vdW-DF2's static energies this ending would take up more Si even at the film's Si-poor limit, so a lone fragment here binds to a face that would probably be partly covered. The solid TiSi2 of a cycle's reactions is the usual form, against which this one's static energy is -0.015 eV an atom in rev-vdW-DF2. The film is taken to be this form of the crystal, though it may grow in another, or be amorphous.", "method": "Plane-wave PAW DFT in our DFT code. rev-vdW-DF2 made the structures and vibrations, from starts that learned potentials proposed, and r²SCAN+rVV10, optB88-vdW and RPBE are single points on those structures. optB88-vdW is close kin to rev-vdW-DF2, so their agreement shows little, and RPBE has no dispersion, so it binds large fragments too weakly. A star marks what is adsorbed. Each fragment is alone in its cell on a clean face, where a film that grows is crowded and rough. Energies are electronic, with no zero-point energy unless they say so. The slab is Ti42Si84, with its lowest 70 atoms held, in a cell of 1.90 nm² by 27.5 Å, with a dipole correction. Its k-mesh is 2×2 shifted for structures and 2×2 shifted for energies, which are extrapolated from a Gaussian smearing of 0.2 eV. Each energy had a search for lower electronic states. rev-vdW-DF2's also tested for a magnet, and the other methods have spin only where it found one. Wavenumbers are with the slab held still, so by the reduced mass the stretch of a bond to one of its atoms is too low, by up to about half where that atom is much the lighter. Reactants and products are each at their lowest found, and apart, from runs that aren't among those timed here. For a metal complex that any cycle doses, a whole silane, H2, O2, O3 and N2O, that is only among the forms in which it lands from the gas. Free molecules and solids were relaxed in rev-vdW-DF2 too, in cells and meshes of their own, and each method has one cutoff for them and the slab. Atoms count as bonded within 1.22 times the sum of their covalent radii plus 0.1 Å, and hollows of different stacking aren't told apart.", "search": "The learned potential PET-MAD began 18 scans and 40 guesses with the bonds half made, and refined the lowest, which it also tried at 24 other places. Another learned potential climbed from 32 copies of the lowest tops. DFT tried 4 of the lowest paths, and a lower one may exist. Moves between sites and conformers are taken to be faster than the step. One calculator jumped between all these structures, which is the likely cause of any warning on its trajectory's energy.", "known_errors": ["Against 15 barriers of small molecules on Ru, Rh, Ir and NiAl, derived from measurements (three are those of functionals that match molecular beams, one of them RPBE), the mean absolute error was 0.41 eV (46% of the mean size) in rev-vdW-DF2, 0.50 (55%) in r²SCAN+rVV10, 0.35 (39%) in optB88-vdW and 0.16 (18%) in RPBE. On average rev-vdW-DF2 put the 7 from the gas 0.56 eV (77%) too low, the 5 splittings on the surface 0.29 eV (31%) too low and the 3 recombinations 0.28 eV (22%) too high. In rev-vdW-DF2, 29 differences between them of over 0.2 eV (0.87 on average) were 58% off, and 86% had the right sign. So rev-vdW-DF2 missed our pass mark (0.2 eV and 25%, with differences under 50% off and 85% right in sign). RPBE met it. Trends between faces are barely tested. No measured case had a halogen, a precursor or a large ligand, or was on Mo or a silicide.", "In all 26 whole reactions that were checked against tabulated enthalpies (of metal halides, carbonyls and RuO₄), all four methods put the way from the gaseous precursor to the film too far uphill, by a mean 1.6 to 1.9 eV a molecule (47% to 57% of the mean size). Their spread doesn't show this error, and how it's shared among the steps is unknown.", "A random 162 steps were searched again on PET-MAD alone, about three times as hard and from another seed. In rev-vdW-DF2 its top was over 0.1 eV lower (about 14% of a typical barrier) in 24, and that much higher in 11. Only 10 of the lower ones were converged saddles that lead to the products, and those were at most 0.5 eV lower.", "As a test of the program alone, VASP made r²SCAN+rVV10 single points on the same structures for 1099 steps of smaller fragments without spin. Its barriers differed from our DFT code's by a mean 0.004 eV (0.6% of their mean size), and by at most 0.03."], "outcome": "On the lowest proposed path DFT couldn't converge this step's saddle, so the barrier is only an estimate, which may be too high or too low. The top is no stationary point: DFT relaxed it with its reacting coordinates held where PET-MAD's path was highest, and with springs on any other bond within the adsorbate that was about to part. ", "reaction_energy_eV": {"rev-vdW-DF2": -0.61, "r²SCAN+rVV10": -0.84, "optB88-vdW": -0.54, "RPBE": -0.62, "range": "0.30 eV, 46% of their mean size (0.30 eV without RPBE)", "signs": "agree"}, "in_rev-vdW-DF2": {"apart": {"Ti(CH3)2Cp2*": "C to 1 Si and 1 Ti; H to 1 Ti", "Ti(CH3)Cp2*": "C to 1 Si and 1 Ti; H to 1 Ti", "CH3*": "C to 1 Si; H to 1 Ti"}, "at_the_top": {"bonds_to_the_slab_Å": {"C2–Si(s)": [1.94]}, "own_bonds_Å": {"Ti1–H3": 2.13, "Ti1–C6": 2.23, "Ti1–C10": 2.37, "Ti1–C12": 2.4, "C10–C12": 1.41, "Ti1–C14": 2.41, "C12–C14": 1.42, "Ti1–C16": 2.43, "C14–C16": 1.42, "Ti1–C18": 2.39, "C10–C18": 1.43, "C16–C18": 1.41, "Ti1–C20": 2.36, "Ti1–C22": 2.37, "C20–C22": 1.42, "Ti1–C24": 2.41, "C22–C24": 1.41, "Ti1–C26": 2.42, "C24–C26": 1.42, "Ti1–C28": 2.41, "C20–C28": 1.42, "C26–C28": 1.42}, "bader_charge_e": -0.28, "bader_charges_e": {"Ti1": 1.6, "C2": -0.67, "C6": -0.35, "C10": -0.14, "C12": -0.09, "C14": -0.15, "C16": -0.13, "C18": -0.14, "C20": -0.15, "C22": -0.16, "C24": -0.1, "C26": -0.11, "C28": -0.11}, "work_function_eV": {"clean": 4.95, "with_it": 3.86}, "largest_move_of_a_slab_atom_Å": 0.21, "wavenumbers_cm-1": "29 37 52 69 75 84 93 126 192 202 211 238 241 250 266 278 303 312 338 373 405 425 508 584 590 591 594 619 714 721 796 799 810 814 824 828 830 832 834 837 841 898 910 915 923 1002 1011 1016 1019 1047 1055 1062 1063 1127 1137 1137 1160 1247 1250 1290 1369 1371 1374 1377 1393 1407 1409 1429 1431 1436 1438 2724 2779 2915 2993 3018 3064 3090 3116 3123 3135 3140 3146 3149 3154 3161 3170"}}, "notes": ["Ti(CH3)2Cp2* is taken as it lands from the gas, with no full bond from its Ti to the slab. A form with one may be much lower, and may be the one in which it lands on another face.", "Whatever has over nine atoms other than H is in a wider cell than the rest. Each energy is taken against its own cell's clean slab."], "run_times": ["a search for a fragment's poses with the learned potential PET-MAD (155 atoms): 1,747 s on 16 vCPUs (AMD EPYC).", "a search for a step's saddles with the learned potential PET-MAD (155 atoms): 2,379 s on 16 vCPUs (AMD EPYC).", "rev-vdW-DF2 search for a saddle and its ends in our DFT code, with the learned potential PET-MAD choosing the steps, 2 runs (155 atoms): 667 to 11,746 s each on 16 vCPUs (Intel Xeon).", "rev-vdW-DF2 relaxation of a slab in our DFT code (126 atoms): 64 s on 16 vCPUs (AMD EPYC).", "rev-vdW-DF2 single point on a slab in our DFT code, with a search for lower electronic states, 3 runs (126 to 155 atoms): 142 to 431 s each on 16 vCPUs (AMD EPYC, Intel Xeon).", "r²SCAN+rVV10 single point on a slab in our DFT code, with a search for lower electronic states, 2 runs (126 to 155 atoms): 318 to 509 s each on 16 vCPUs (Intel Xeon).", "optB88-vdW single point on a slab in our DFT code, with a search for lower electronic states, 2 runs (126 to 155 atoms): 121 to 140 s each on 16 vCPUs (Intel Xeon).", "RPBE single point on a slab in our DFT code, with a search for lower electronic states, 2 runs (126 to 155 atoms): 38 to 98 s each on 16 vCPUs (AMD EPYC).", "searches for saddles and their ends with a learned potential, and not DFT (155 atoms): 30 s on one shared H100.", "rev-vdW-DF2 force constants of an adsorbate by finite differences in our DFT code, 5 runs (155 atoms): 1,230 to 3,823 s each on 16 vCPUs (AMD EPYC, Intel Xeon)."]}